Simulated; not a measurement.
{"formula": "YbB6", "space_group": "Pm-3m", "property": "relaxed structure and ground state", "method": {"name": "SCAN", "program": "VASP 6.6.1", "in_general": "The crystal is relaxed with density functional theory in VASP, a plane-wave PAW code, using SCAN, a meta-GGA functional, with spin. DFT starts from a learned potential's guess (PET-MAD or PET-OMat) where that lies near the starting structure, and from the starting structure too where the guess goes far. A few collinear magnetic orders are tried wherever a moment survives, and the relaxation keeps the starting symmetry unless such an order lowers it. All this is at 0 K, for perfectly ordered crystals, without zero-point energy, spin–orbit coupling, a Hubbard U or long-range dispersion forces. VASP gives the energies, forces and stresses, and our own optimiser moves the atoms and the cell, with the stress corrected for the finite cutoff."}, "notes": ["Yb's 4f electrons are in the valence. Functionals often place such levels poorly, and we haven't tested SCAN on them."], "values": {"volume_Å3_per_atom": 9.82, "density_g_per_cm3": 5.74, "formation_energy_eV_per_atom": -0.45, "band_gap_eV": 0.0, "magnetic_order": "none"}, "structure": {"cell": {"a": 4.097}, "sites": [["Yb", "1a", 0, 0, 0], ["B", "6f", 0.2002, 0.5, 0.5]], "relaxed_in": "SCAN", "starting_structure": "a calculated one from the Materials Project", "before_relaxation": {"space_group": "Pm-3m", "cell": {"a": 4.128}, "sites": [["Yb", "1a", 0, 0, 0], ["B", "6f", 0.2014, 0.5, 0.5]]}}, "notes_on_the_results": {"notes": ["Relaxed YbB₆: space group Pm-3m, 7 atoms in the primitive cell, 9.82 Å³ per atom, 5.74 g/cm³", "Neighbours: Yb has 24 B at 3.01 Å. B has 5 B (1 at 1.64 and 4 at 1.74 Å) and 4 Yb at 3.01 Å.", "Formation energy: −0.450 eV per atom, from fcc Yb (space group Fm-3m) and α-rhombohedral B (space group R-3m).", "Magnetism: no moments survive from a start with parallel spins.", "Band gap (SCAN): none, as the valence and conduction bands overlap, by at least 0.03 eV. The density of states at the Fermi level, averaged over about 0.1 eV, is 0.23 per eV per atom."]}, "run_times": {"this_calculation": ["VASP, SCAN single point, 3 runs (7 atoms): from 51 s (432 k-points) to 2.8 min (5×5×5 k-mesh, spin-polarised, light settings) on 4 vCPUs (AMD EPYC), summing to 5.1 min.", "The learned potential PET-OMat, finite-difference Hessian to precondition DFT's relaxation (7 atoms): 18 s on 4 vCPUs (Intel Xeon).", "VASP, SCAN relaxation (7 atoms, 128 k-points, 3 steps): 2.0 min on 4 vCPUs (AMD EPYC).", "VASP, SCAN single point with band energies (7 atoms, 686 k-points, bands at 346 k-points): 4.3 min on 4 vCPUs (AMD EPYC).", "Together these used 47 vCPU-minutes."]}}